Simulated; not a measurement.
{"formula": "Fe5Ni4", "space_group": "I4/mmm", "property": "phonon spectrum", "method": {"name": "harmonic phonons by finite displacements in r²SCAN", "program": "The DFT code for the forces and phonopy 4.13 for the interpolation, with our own scripts for the force constants and sums", "known_error": "In our tests on crystals that r²SCAN makes magnetic metals, the highest optical frequency at Γ, without any longitudinal shift, was typically 4% from the measured one and at worst 19% (12 crystals), but it gave a stable ferromagnet (hcp Co) a large imaginary mode in two programs."}, "notes": ["The force constants are from frozen waves at 8 distinct wavevectors, on a superlattice that is at least 14 Å across.", "The k-mesh stands for a supercell 45 Å across, and not the 48 or more that we aim at in a metal, to keep within our limits on one calculation's memory and time.", "The electrons are smeared by 0.15 eV, which weakens any anomaly that comes from the Fermi surface.", "The sums over the modes are given whether or not the crystal survives to each temperature, and leave out anharmonicity, thermal expansion, the electrons' part and the spins' part.", "The k-points can move a metal's low modes far: in our tests a denser mesh raised one by half in one metal, and made a large imaginary one real in another.", "An instability that the Fermi surface causes between the calculated wavevectors could be missed, as could a weak one to a uniform strain.", "The Debye temperature is that of a Debye spectrum with the same mean frequency, and can lie far from the usual one, which rests on the sound waves.", "The dispersion's lines are in the reciprocal axes of the conventional cell, and run from Γ up to the wave that doubles the primitive cell. A point with * is interpolated, which is least sure for the lowest branches, and can make a real mode imaginary.", "Wavevectors q are in the reciprocal axes of the conventional cell. After ≡ comes the shortest equivalent one.", "The remaining notes are on the crystal's structure and ground state.", "r²SCAN puts the magnetic metals Cr, Fe and Co too low in energy beside many of their compounds, so one that has been made can seem unstable, most of all where that element is among its competing phases.", "r²SCAN can give a metal moments that are too large, or that the real one lacks, and can choose the wrong order."], "values": {"has_imaginary_modes": false, "highest_frequency_cm-1": 321, "optical_frequencies_at_gamma_cm-1": [134, 161, 161, 169, 169, 176, 182, 195, 195, 199, 202, 202, 240, 247, 247, 247, 251, 251, 266, 269, 281, 281, 281, 285], "frequencies_at_zone_boundary_cm-1": {"q = (0, 0, 1) ≡ (1, 0, 0)": [63, 77, 94, 94, 144, 144, 155, 164, 193, 193, 211, 215, 215, 215, 215, 217, 218, 236, 241, 241, 245, 245, 274, 285, 288, 288, 305], "q = (1/2, 1/2, 0)": [102, 103, 111, 119, 147, 149, 155, 155, 184, 187, 193, 195, 200, 207, 213, 219, 220, 224, 232, 234, 249, 265, 271, 286, 294, 295, 321], "q = (1/2, 0, 1/2)": [123, 125, 127, 141, 141, 143, 148, 150, 155, 160, 180, 188, 193, 193, 202, 204, 220, 242, 249, 249, 264, 266, 285, 287, 289, 289, 316]}, "dispersion_cm-1": {"(ζ, 0, 0)": {"ζ = 0": [0, 0, 0, 134, 161, 161, 169, 169, 176, 182, 195, 195, 199, 202, 202, 240, 247, 247, 247, 251, 251, 266, 269, 281, 281, 281, 285], "ζ = 1/2*": [41, 79, 114, 125, 138, 151, 154, 163, 180, 189, 200, 201, 207, 210, 212, 222, 224, 228, 237, 247, 251, 253, 270, 279, 293, 297, 309], "ζ = 1": [63, 77, 94, 94, 144, 144, 155, 164, 193, 193, 211, 215, 215, 215, 215, 217, 218, 236, 241, 241, 245, 245, 274, 285, 288, 288, 305]}, "(ζ, ζ, 0)": {"ζ = 0": [0, 0, 0, 134, 161, 161, 169, 169, 176, 182, 195, 195, 199, 202, 202, 240, 247, 247, 247, 251, 251, 266, 269, 281, 281, 281, 285], "ζ = 1/4*": [56, 60, 81, 130, 148, 161, 168, 169, 178, 178, 193, 201, 202, 209, 209, 214, 231, 233, 242, 248, 248, 261, 270, 283, 288, 291, 308], "ζ = 1/2": [102, 103, 111, 119, 147, 149, 155, 155, 184, 187, 193, 195, 200, 207, 213, 219, 220, 224, 232, 234, 249, 265, 271, 286, 294, 295, 321]}, "(0, 0, ζ)": {"ζ = 0": [0, 0, 0, 134, 161, 161, 169, 169, 176, 182, 195, 195, 199, 202, 202, 240, 247, 247, 247, 251, 251, 266, 269, 281, 281, 281, 285], "ζ = 1/2*": [117, 117, 130, 139, 141, 141, 150, 152, 155, 155, 170, 178, 180, 180, 211, 227, 240, 240, 240, 265, 267, 279, 279, 282, 291, 291, 293], "ζ = 1": [63, 77, 94, 94, 144, 144, 155, 164, 193, 193, 211, 215, 215, 215, 215, 217, 218, 236, 241, 241, 245, 245, 274, 285, 288, 288, 305]}}, "density_of_states": {"bin_width_cm-1": 20, "percent_of_modes": [0, 0, 1, 2, 2, 4, 8, 8, 11, 13, 11, 9, 7, 9, 11, 4, 0]}, "mean_frequency_cm-1": 204, "mean_frequency_by_element_cm-1": {"Fe": 213, "Ni": 193}, "debye_temperature_of_the_mean_frequency_K": 391, "widest_gap_cm-1": 0, "zero_point_energy_meV_per_atom": 37.9, "vibrational_free_energy_meV_per_atom": {"50 K": 38, "100 K": 36, "200 K": 22, "298 K": -2, "600 K": -118, "1000 K": -331}, "vibrational_entropy_J_per_K_mol_atoms": {"50 K": 1.4, "100 K": 7.1, "200 K": 19.1, "298 K": 27.8, "600 K": 44.5, "1000 K": 57.1}, "isochoric_heat_capacity_J_per_K_mol_atoms": {"50 K": 4.0, "100 K": 13.0, "200 K": 20.7, "298 K": 22.9, "600 K": 24.4, "1000 K": 24.7}, "isochoric_specific_heat_at_298_K_J_per_g_K": 0.401, "mean_on_site_force_constant_N_per_m": {"Fe": 163, "Ni": 140}, "rms_displacement_along_one_axis_at_298_K_Å": {"Fe": 0.071, "Ni": 0.074}, "rms_displacement_along_one_axis_at_0_K_Å": {"Fe": 0.04, "Ni": 0.041}, "rms_displacement_by_axis_at_298_K_Å": {"Fe": {"c": 0.069, "perpendicular to c": 0.072}, "Ni": {"c": 0.073, "perpendicular to c": 0.074}}}, "structure": {"cell": {"a": 7.484, "c": 3.64}, "sites": [["Fe", "2a", 0, 0, 0], ["Fe", "8i", 0.3261, 0, 0], ["Ni", "8h", 0.3322, 0.3322, 0]], "relaxed_in": "r²SCAN", "starting_structure": "a calculated one from the Alexandria database"}, "ground_state": {"method": "r²SCAN", "program": "dft", "energy_above_hull_meV_per_atom": 43, "magnetic_order": "ferromagnetic"}, "notes_on_the_results": {"notes": ["The zone's boundary is listed only where a wave doubles the cell. The softest mode there has 78% of its kinetic energy on Ni and 22% on Fe, and moves the atoms mostly perpendicular to c. Ni moves furthest.", "The spectrum has no gap wider than 6 cm⁻¹.", "The forces are those of its calculated ferromagnetic order at 0 K."]}, "run_times": {"this_property": ["r²SCAN single point (9 atoms, 648 k-points, spin-polarised): 70 s on 4 vCPUs (Intel Xeon).", "r²SCAN single point, 44 runs (spin-polarised): from 60 s (9 atoms, 648 k-points) to 20 min (54 atoms, 108 k-points) on 16 vCPUs (Intel Xeon), summing to 5.7 h.", "phonopy, phonon spectrum and thermal properties from given force constants (9 atoms): 2 s on 4 vCPUs (AMD EPYC).", "phonopy, phonon density of states from given force constants (9 atoms): 2 s on 4 vCPUs (AMD EPYC).", "phonopy, phonon dispersion from given force constants (9 atoms): 2 s on 4 vCPUs (AMD EPYC).", "Together these used 92 vCPU-hours."]}}